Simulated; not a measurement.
{"formula": "AcAuGa6", "space_group": "P4/mmm", "property": "Mössbauer parameters", "of": {"nucleus": "197Au"}, "method": {"name": "r²SCAN", "program": "dft", "known_error": "Those of linear gold(I) were 11 to 38% too small, and those of square-planar gold(III) up to 1.9 mm/s off, most of all where the measured one is near zero."}, "notes": ["Spin–orbit coupling is left out, which can move the gradients at and beside Au. In our tests it moved some heavy elements' by next to nothing, and Bi's in Bi₂Se₃ by over half.", "The line was fitted to shifts from −1.47 to +2.45 mm/s, so one outside that range may be further off."], "values": {"sites": {"Au": {"isomer_shift_mm_per_s": null, "quadrupole_splitting_mm_per_s": 0.34, "Vzz_1e21_V_per_m2": 3.24, "asymmetry": 0, "Vzz_axis": "along c"}}}, "structure": {"cell": {"a": 4.568, "c": 7.789}, "sites": [["Ac", "1a", 0, 0, 0], ["Au", "1b", 0, 0, 0.5], ["Ga", "2h", 0.5, 0.5, 0.1592], ["Ga", "4i", 0, 0.5, 0.3263]], "relaxed_in": "r²SCAN", "starting_structure": "a guess, made by putting other elements into another crystal's structure, and relaxing or resizing it with learned potentials"}, "ground_state": {"method": "r²SCAN", "program": "dft", "energy_above_hull_meV_per_atom": 0, "magnetic_order": "none"}, "notes_on_the_results": {"notes": ["The parameters are for atoms at rest. Velocities are for the γ ray of 77.3 keV. The splitting has the sign of eQVzz, for the ground level's tabulated quadrupole moment Q of +547 mb (Stone, IAEA, INDC(NDS)-0833, 2021).", "At Au the isomer shift comes out as +3.22 mm/s.", "At Au, a coarser mesh of k-points changes the quadrupole splitting by 0.07 mm/s.", "By Löwdin's projections in the DFT code, Au's d orbitals hold 9.49 electrons, and dxy + dx²−y² − (dxz + dyz)/2 − dz² is −0.02, with z along the axis of Vzz. These counts move charge from anions to cations, so they compare only between sites with like neighbours, and to about 0.03 electron. A positive imbalance makes Vzz more positive, but uneven p orbitals, which aren't counted, often outweigh it.", "The isomer shift is against a source in Pt, from the density at the nucleus by a straight line that is fitted to the measured shifts of 12 sites. It misses those by nearly a fifth of their range, so the shift isn't given as a value."]}, "run_times": {"this_property": ["r²SCAN single point with electric field gradients (8 atoms, 2,366 k-points): 85 s on 4 vCPUs (Intel Xeon).", "r²SCAN single point with electric field gradients on a coarser k-mesh as a check (8 atoms, 1,152 k-points): 49 s on 4 vCPUs (Intel Xeon).", "r²SCAN single point (8 atoms, 512 k-points): 44 s on 4 vCPUs (Intel Xeon).", "Together these used 12 vCPU-minutes."]}}